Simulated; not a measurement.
{"formula": "K3TlSc2O6", "space_group": "C2/m", "property": "Bader charges", "method": {"name": "r²SCAN, with Bader's analysis of the density", "program": "our DFT code", "known_error": "In our tests on over 100 crystals, our DFT code's and VASP's mean charges of an element differed by 0.01 e in the median, and by about 0.3 e at most, in perchlorates, where our DFT code's match a calculation with all the electrons."}, "notes": ["A Bader charge is not an oxidation state: in a salt it's usually smaller, and in an alloy it also counts how the atoms share the space.", "Our own script averages the atoms' charges, and gives any maximum of the density on a bond between two like atoms of a non-metal or metalloid to those atoms.", "The values leave out spin–orbit coupling.", "The remaining notes are on the crystal's structure and ground state.", "The gap in r²SCAN is typically 20 to 30% too narrow, by our tests."], "structure": {"cell": {"a": 5.69, "b": 9.857, "c": 6.42, "beta": 107.17}, "sites": [["K", "2a", 0, 0, 0], ["K", "4g", 0, 0.3363, 0], ["Tl", "2d", 0, 0.5, 0.5], ["Sc", "4h", 0, 0.1669, 0.5], ["O", "4i", 0.2073, 0, 0.6844], ["O", "8j", 0.2391, 0.3226, 0.6853]], "relaxed_in": "r²SCAN", "starting_structure": "a calculated one from the Alexandria database"}, "values": {"mean_charges_e": {"K": 0.81, "Tl": 1.48, "Sc": 2.08, "O": -1.35}, "mean_basin_volumes_Å3": {"K": 17.1, "Tl": 16.3, "Sc": 8.6, "O": 14.5}}, "ground_state": {"method": "r²SCAN", "program": "our DFT code", "energy_above_hull_meV_per_atom": 30, "magnetic_order": "none"}, "run_times": {"this_property": ["Our DFT code, r²SCAN single point with Bader charges (12 atoms, 245 k-points): 29 s on 4 vCPUs (Intel Xeon)."]}}